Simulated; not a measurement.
{"formula": "Sc9Ni5Ge8", "space_group": "Immm", "property": "phonon spectrum", "method": {"name": "harmonic phonons by finite displacements in r²SCAN", "program": "The DFT code for the forces and phonopy 4.13 for the interpolation, with our own scripts for the force constants and sums", "known_error": "In our tests on crystals that r²SCAN makes metals without moments, the entropy at 298 K was typically 2% from the measured one and at worst 13% too low (13 crystals), the highest optical frequency at Γ, without any longitudinal shift, typically 4% and at worst 14% (14), and the zone's boundary wasn't tested."}, "notes": ["The force constants are from frozen waves at 5 distinct wavevectors, on a superlattice that is at least 7 Å across. One 10.5 Å across wasn't run, since it might have passed our limits on one calculation's memory, time or number of runs.", "The electrons are smeared by 0.15 eV, which weakens any anomaly that comes from the Fermi surface.", "On a superlattice under 10 Å across the displacements may be off by 5% or more, since it has few of the long waves on which they rest.", "The sums over the modes are given whether or not the crystal survives to each temperature, and leave out anharmonicity, thermal expansion and the electrons' part.", "The k-points can move a metal's low modes far: in our tests a denser mesh raised one by half in one metal, and made a large imaginary one real in another.", "An instability that the Fermi surface causes between the calculated wavevectors could be missed, as could a weak one to a uniform strain.", "The Debye temperature is that of a Debye spectrum with the same mean frequency, and can lie far from the usual one, which rests on the sound waves.", "The dispersion's lines are in the reciprocal axes of the conventional cell, and run from Γ up to the wave that doubles the primitive cell. A point with * is interpolated, which is least sure for the lowest branches, and can make a real mode imaginary. On a superlattice under 10 Å across, a low mode with * can be off by half or more, as one was in our test of HfVGe.", "Wavevectors q are in the reciprocal axes of the conventional cell."], "structure": {"cell": {"a": 3.926, "b": 8.983, "c": 21.049}, "sites": [["Sc", "2a", 0, 0, 0], ["Sc", "4j", 0.5, 0, 0.2253], ["Sc", "4j", 0.5, 0, 0.3884], ["Sc", "8l", 0, 0.2995, 0.4145], ["Ni", "2c", 0.5, 0.5, 0], ["Ni", "8l", 0, 0.2261, 0.1946], ["Ge", "4g", 0, 0.3223, 0], ["Ge", "4i", 0, 0, 0.1323], ["Ge", "8l", 0, 0.1402, 0.305]], "relaxed_in": "r²SCAN", "starting_structure": "a calculated one from the Materials Project"}, "values": {"has_imaginary_modes": false, "highest_frequency_cm-1": 297, "optical_frequencies_at_gamma_cm-1": [50, 71, 78, 82, 92, 99, 105, 106, 109, 114, 123, 125, 126, 129, 133, 137, 143, 144, 144, 162, 162, 165, 167, 168, 172, 174, 174, 175, 186, 191, 192, 194, 194, 196, 199, 201, 202, 202, 204, 207, 210, 214, 220, 225, 225, 226, 234, 238, 242, 245, 245, 247, 248, 250, 255, 263, 272, 279, 282, 288, 292, 293, 297], "frequencies_at_zone_boundary_cm-1": {"q = (0, 0, 1)": [34, 47, 51, 52, 71, 85, 85, 86, 90, 106, 106, 108, 111, 121, 122, 125, 126, 128, 133, 141, 143, 150, 159, 161, 166, 170, 171, 171, 172, 173, 173, 181, 186, 193, 194, 195, 196, 200, 201, 202, 202, 209, 210, 215, 215, 221, 222, 223, 231, 235, 239, 242, 245, 247, 249, 254, 255, 256, 259, 265, 275, 285, 288, 292, 293, 297], "q = (0, 1/2, 1/2)": [50, 62, 68, 68, 78, 78, 87, 87, 92, 94, 98, 102, 106, 107, 112, 121, 129, 135, 145, 145, 146, 154, 157, 162, 162, 168, 168, 172, 172, 176, 178, 181, 182, 183, 185, 196, 198, 199, 200, 200, 204, 215, 216, 216, 217, 220, 220, 225, 231, 233, 234, 241, 244, 246, 248, 249, 255, 257, 261, 275, 276, 279, 289, 290, 296, 296], "q = (1/2, 1/2, 0)": [78, 88, 89, 96, 96, 99, 104, 104, 117, 121, 127, 127, 130, 132, 133, 135, 136, 139, 139, 141, 145, 149, 149, 151, 156, 159, 161, 174, 176, 176, 178, 179, 183, 184, 186, 189, 189, 190, 196, 200, 208, 212, 214, 219, 219, 223, 227, 229, 236, 238, 240, 241, 241, 248, 252, 253, 256, 263, 266, 268, 281, 283, 283, 284, 287, 289], "q = (1/2, 0, 1/2)": [80, 87, 88, 90, 102, 107, 110, 113, 116, 119, 123, 124, 126, 128, 132, 133, 136, 136, 141, 141, 145, 148, 157, 158, 158, 160, 161, 167, 172, 174, 178, 181, 182, 183, 188, 189, 190, 194, 196, 198, 205, 210, 212, 214, 217, 222, 223, 233, 234, 240, 243, 243, 246, 248, 249, 252, 256, 263, 263, 273, 279, 279, 283, 284, 288, 289]}, "dispersion_cm-1": {"(ζ, 0, 0)": {"ζ = 0": [0, 0, 0, 50, 71, 78, 82, 92, 99, 105, 106, 109, 114, 123, 125, 126, 129, 133, 137, 143, 144, 144, 162, 162, 165, 167, 168, 172, 174, 174, 175, 186, 191, 192, 194, 194, 196, 199, 201, 202, 202, 204, 207, 210, 214, 220, 225, 225, 226, 234, 238, 242, 245, 245, 247, 248, 250, 255, 263, 272, 279, 282, 288, 292, 293, 297], "ζ = 1/2*": [79, 88, 88, 93, 99, 107, 112, 113, 113, 119, 122, 126, 127, 127, 130, 132, 137, 138, 141, 142, 145, 147, 156, 157, 158, 161, 161, 168, 172, 174, 178, 181, 182, 183, 188, 189, 191, 193, 195, 198, 205, 209, 213, 214, 218, 222, 223, 232, 235, 240, 240, 245, 246, 249, 250, 251, 256, 262, 264, 273, 280, 280, 283, 283, 288, 288], "ζ = 1": [34, 47, 51, 52, 71, 85, 85, 86, 90, 106, 106, 108, 111, 121, 122, 125, 126, 128, 133, 141, 143, 150, 159, 161, 166, 170, 171, 171, 172, 173, 173, 181, 186, 193, 194, 195, 196, 200, 201, 202, 202, 209, 210, 215, 215, 221, 222, 223, 231, 235, 239, 242, 245, 247, 249, 254, 255, 256, 259, 265, 275, 285, 288, 292, 293, 297]}, "(0, ζ, 0)": {"ζ = 0": [0, 0, 0, 50, 71, 78, 82, 92, 99, 105, 106, 109, 114, 123, 125, 126, 129, 133, 137, 143, 144, 144, 162, 162, 165, 167, 168, 172, 174, 174, 175, 186, 191, 192, 194, 194, 196, 199, 201, 202, 202, 204, 207, 210, 214, 220, 225, 225, 226, 234, 238, 242, 245, 245, 247, 248, 250, 255, 263, 272, 279, 282, 288, 292, 293, 297], "ζ = 1/2*": [50, 65, 65, 72, 77, 79, 82, 86, 90, 94, 99, 101, 106, 109, 112, 124, 129, 137, 141, 145, 146, 154, 157, 162, 162, 168, 169, 169, 171, 177, 180, 181, 181, 183, 185, 195, 197, 200, 201, 202, 204, 214, 215, 216, 217, 220, 221, 225, 232, 232, 235, 241, 244, 245, 248, 249, 255, 256, 262, 274, 277, 279, 289, 289, 296, 296], "ζ = 1": [34, 47, 51, 52, 71, 85, 85, 86, 90, 106, 106, 108, 111, 121, 122, 125, 126, 128, 133, 141, 143, 150, 159, 161, 166, 170, 171, 171, 172, 173, 173, 181, 186, 193, 194, 195, 196, 200, 201, 202, 202, 209, 210, 215, 215, 221, 222, 223, 231, 235, 239, 242, 245, 247, 249, 254, 255, 256, 259, 265, 275, 285, 288, 292, 293, 297]}, "(0, 0, ζ)": {"ζ = 0": [0, 0, 0, 50, 71, 78, 82, 92, 99, 105, 106, 109, 114, 123, 125, 126, 129, 133, 137, 143, 144, 144, 162, 162, 165, 167, 168, 172, 174, 174, 175, 186, 191, 192, 194, 194, 196, 199, 201, 202, 202, 204, 207, 210, 214, 220, 225, 225, 226, 234, 238, 242, 245, 245, 247, 248, 250, 255, 263, 272, 279, 282, 288, 292, 293, 297], "ζ = 1/2*": [22, 26, 47, 51, 68, 71, 85, 92, 95, 105, 106, 109, 118, 123, 125, 126, 129, 131, 132, 141, 141, 148, 160, 163, 164, 168, 170, 172, 173, 173, 174, 183, 188, 194, 195, 195, 196, 197, 199, 202, 202, 208, 209, 212, 215, 219, 224, 225, 229, 234, 240, 240, 246, 246, 249, 250, 251, 256, 261, 270, 277, 284, 288, 292, 293, 297], "ζ = 1": [34, 47, 51, 52, 71, 85, 85, 86, 90, 106, 106, 108, 111, 121, 122, 125, 126, 128, 133, 141, 143, 150, 159, 161, 166, 170, 171, 171, 172, 173, 173, 181, 186, 193, 194, 195, 196, 200, 201, 202, 202, 209, 210, 215, 215, 221, 222, 223, 231, 235, 239, 242, 245, 247, 249, 254, 255, 256, 259, 265, 275, 285, 288, 292, 293, 297]}}, "density_of_states": {"bin_width_cm-1": 20, "percent_of_modes": [0, 0, 1, 3, 6, 6, 10, 10, 11, 12, 8, 10, 10, 4, 8]}, "mean_frequency_cm-1": 183, "mean_frequency_by_element_cm-1": {"Sc": 196, "Ni": 170, "Ge": 178}, "debye_temperature_of_the_mean_frequency_K": 352, "widest_gap_cm-1": 0, "zero_point_energy_meV_per_atom": 34.1, "vibrational_free_energy_meV_per_atom": {"50 K": 34, "100 K": 31, "200 K": 15, "298 K": -12, "600 K": -137, "1000 K": -362}, "vibrational_entropy_J_per_K_mol_atoms": {"50 K": 2.1, "100 K": 8.9, "200 K": 21.7, "298 K": 30.6, "600 K": 47.4, "1000 K": 60.0}, "isochoric_heat_capacity_J_per_K_mol_atoms": {"50 K": 5.4, "100 K": 14.5, "200 K": 21.4, "298 K": 23.2, "600 K": 24.5, "1000 K": 24.8}, "isochoric_specific_heat_at_298_K_J_per_g_K": 0.4, "mean_on_site_force_constant_N_per_m": {"Sc": 108, "Ni": 117, "Ge": 155}, "rms_displacement_along_one_axis_at_298_K_Å": {"Sc": 0.08, "Ni": 0.091, "Ge": 0.077}, "rms_displacement_along_one_axis_at_0_K_Å": {"Sc": 0.046, "Ni": 0.045, "Ge": 0.04}, "rms_displacement_by_axis_at_298_K_Å": {"Sc": {"a": 0.082, "b": 0.082, "c": 0.075}, "Ni": {"a": 0.079, "b": 0.078, "c": 0.111}, "Ge": {"a": 0.074, "b": 0.078, "c": 0.078}}}, "ground_state": {"method": "r²SCAN", "program": "dft", "energy_above_hull_meV_per_atom": 61, "magnetic_order": "none"}, "notes_on_the_results": {"notes": ["The zone's boundary is listed only where a wave doubles the cell. The softest mode there has 45% of its kinetic energy on Ge, 39% on Ni and 17% on Sc. Ni moves furthest.", "The spectrum has no gap wider than 6 cm⁻¹."]}, "run_times": {"this_property": ["r²SCAN single point, 98 runs: from 39 s (22 atoms, 320 k-points) to 11 min (44 atoms, 160 k-points) on 16 vCPUs, summing to 9.2 h.", "phonopy, phonon spectrum and thermal properties from given force constants (22 atoms): 2 s on 4 vCPUs (AMD EPYC).", "phonopy, phonon density of states from given force constants (22 atoms): 1 s on 4 vCPUs (AMD EPYC).", "phonopy, phonon dispersion from given force constants (22 atoms): 1 s on 4 vCPUs (AMD EPYC).", "Together these used 148 vCPU-hours."]}}